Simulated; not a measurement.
{"material": "amorphous Zr₀.₈Ca₀.₂O₁.₈ on GaN", "family": "amorphous insulators on GaN and silicon carbide", "design": {"channel": "GaN", "host": "Zr", "guest": "Ca", "share": 0.2, "nitrogen": 0}, "what": "one periodic stack of amorphous Zr₀.₈Ca₀.₂O₁.₈ and GaN(0001), with two interfaces", "formula": "Ca8Ga120Zr32H18N120O81", "method": "Quenched from the melt with the learned potential PET-MAD, and partly relaxed in r²SCAN with the channel's inner planes held. The barriers use this stack's line-up, HSE06 edges for the channel, and dielectric-dependent PBE0 edges for the vibrating glass. The channel is two mirrored halves, whose backs are capped with hydrogen and face each other across a gap.", "check_against_measurements": {"summary": "Barriers for holes were compared with 18 photoemission values from three groups, mostly of simple oxides on GaN. A change of insulator within one group's values was 0.63 eV off, against 1.03 eV for predicting no change, but among the metal oxides alone it was hardly better than predicting no change. Barriers for electrons failed the same check (1.6 eV off, no better than no change), and oxynitrides, the interface's own dipole and the other properties are unchecked.", "properties": {"barrier for holes": {"bar": "missed, with an error in a change of 0.63 eV, where 0.5 was allowed and predicting no change gives 1.03", "least_change_taken_as_resolved": "0.65 eV"}}, "failed": {"barrier for electrons": "an error in a change of 1.63 eV, against a bar of 0.50 and 1.60 for predicting no change"}}, "known_limit": "Against 12 measured cases on GaN and SiC, ten of this method's conduction edges were within about 0.8 eV, as often high as low. MgO's was about 3 eV too low, and that of an oxide of Al and Ti 1.5 eV too high. So a change in the barrier for electrons between insulators was no better than predicting none.", "caveats": ["By our own rule, a cell is partly crystallised if its cations' strongest Bragg peak is over half a perfect crystal's. Glassy ones have 0.15 to 0.4 of it, and some lie between.", "The hybrid's gaps of these glasses can miss those of real films by about 2 eV either way. Silica's is 9.9 eV against a measured 8.9 (Afanas'ev and Stesmans, 2000), and MgO's barriers on GaN are 2.3 eV for holes and 0.1 for electrons, against a measured 1.2 and 2.8 (Supardan and colleagues, 2019)."], "against_photoemission": "This very pair wasn't compared. In the check's ZrO₂ on GaN, the insulator's conduction edge over the channel's valence edge is 0.32 eV below one group's measured value, and the barrier for holes is 0.75 eV above one group's measured value. This design may miss by another amount.", "quench_ps": 13.8, "partly_crystallised": false, "strongest_bragg_peak_of_the_cations": 0.35, "barriers_ev": {"electrons": 1.334, "holes": 1.33}, "r2scan_gap_at_one_k_point_ev": 2.265, "largest_force_left_ev_angstrom": 0.129, "structure_from_learned_potential": {"lattice_angstrom": [[9.567, 5.524, 0.0], [-9.567, 5.524, 0.0], [0.0, 0.0, 47.381]], "sites_fractional": [["Ga", 0.9984, 0.4924, 0.5922], ["Ga", 0.1615, 0.826, 0.5913], ["Ga", 0.004, 0.9962, 0.5928], ["Ga", 0.1643, 0.3262, 0.593], ["Ga", 0.3299, 0.6638, 0.5927], ["Ga", 0.3356, 0.1668, 0.5907], ["Ga", 0.4975, 0.4974, 0.5904], ["Ga", 0.6653, 0.8297, 0.5931], ["Ga", 0.5003, 0.0035, 0.5926], ["Ga", 0.6684, 0.3403, 0.5909], ["Ga", 0.834, 0.6665, 0.5896], ["Ga", 0.8303, 0.16, 0.5915], ["N", 0.1644, 0.661, 0.5783], ["N", 0.3302, 0.9954, 0.5793], ["N", 0.167, 0.164, 0.5785], ["N", 0.3292, 0.4967, 0.5791], ["N", 0.4973, 0.833, 0.5798], ["N", 0.4991, 0.3334, 0.5772], ["N", 0.6641, 0.6644, 0.5781], ["N", 0.835, 0.9938, 0.5791], ["N", 0.6667, 0.1697, 0.5785], ["N", 0.8376, 0.501, 0.578], ["N", 0.0004, 0.8319, 0.5774], ["N", 0.9991, 0.3265, 0.5789], ["Ga", 0.1664, 0.6657, 0.5374], ["Ga", 0.333, 0.999, 0.5375], ["Ga", 0.1664, 0.1664, 0.5374], ["Ga", 0.3323, 0.4995, 0.5376], ["Ga", 0.4996, 0.8333, 0.538], ["Ga", 0.5, 0.3335, 0.5366], ["Ga", 0.6663, 0.6669, 0.5371], ["Ga", 0.8338, 0.9987, 0.5378], ["Ga", 0.6667, 0.167, 0.5374], ["Ga", 0.8343, 0.5, 0.537], ["Ga", 0.0005, 0.8339, 0.5368], ["Ga", 0.0002, 0.3325, 0.5376], ["N", 0.0, 0.5, 0.5238], ["N", 0.1667, 0.8333, 0.5238], ["N", 0.0, 0.0, 0.5238], ["N", 0.1667, 0.3333, 0.5238], ["N", 0.3333, 0.6667, 0.5238], ["N", 0.3333, 0.1667, 0.5238], ["N", 0.5, 0.5, 0.5238], ["N", 0.6667, 0.8333, 0.5238], ["N", 0.5, 0.0, 0.5238], ["N", 0.6667, 0.3333, 0.5238], ["N", 0.8333, 0.6667, 0.5238], ["N", 0.8333, 0.1667, 0.5238], ["Ga", 0.0, 0.5, 0.4825], ["Ga", 0.1667, 0.8333, 0.4825], ["Ga", 0.0, 0.0, 0.4825], ["Ga", 0.1667, 0.3333, 0.4825], ["Ga", 0.3333, 0.6667, 0.4825], ["Ga", 0.3333, 0.1667, 0.4825], ["Ga", 0.5, 0.5, 0.4825], ["Ga", 0.6667, 0.8333, 0.4825], ["Ga", 0.5, 0.0, 0.4825], ["Ga", 0.6667, 0.3333, 0.4825], ["Ga", 0.8333, 0.6667, 0.4825], ["Ga", 0.8333, 0.1667, 0.4825], ["N", 0.1667, 0.6667, 0.469], ["N", 0.3333, 1.0, 0.469], ["N", 0.1667, 0.1667, 0.469], ["N", 0.3333, 0.5, 0.469], ["N", 0.5, 0.8333, 0.469], ["N", 0.5, 0.3333, 0.469], ["N", 0.6667, 0.6667, 0.469], ["N", 0.8333, 1.0, 0.469], ["N", 0.6667, 0.1667, 0.469], ["N", 0.8333, 0.5, 0.469], ["N", 0.0, 0.8333, 0.469], ["N", 1.0, 0.3333, 0.469], ["Ga", 0.1667, 0.6667, 0.4277], ["Ga", 0.3333, 1.0, 0.4277], ["Ga", 0.1667, 0.1667, 0.4277], ["Ga", 0.3333, 0.5, 0.4277], ["Ga", 0.5, 0.8333, 0.4277], ["Ga", 0.5, 0.3333, 0.4277], ["Ga", 0.6667, 0.6667, 0.4277], ["Ga", 0.8333, 1.0, 0.4277], ["Ga", 0.6667, 0.1667, 0.4277], ["Ga", 0.8333, 0.5, 0.4277], ["Ga", 0.0, 0.8333, 0.4277], ["Ga", 1.0, 0.3333, 0.4277], ["N", 0.0, 0.5, 0.4142], ["N", 0.1667, 0.8333, 0.4142], ["N", 0.0, 0.0, 0.4142], ["N", 0.1667, 0.3333, 0.4142], ["N", 0.3333, 0.6667, 0.4142], ["N", 0.3333, 0.1667, 0.4142], ["N", 0.5, 0.5, 0.4142], ["N", 0.6667, 0.8333, 0.4142], ["N", 0.5, 0.0, 0.4142], ["N", 0.6667, 0.3333, 0.4142], ["N", 0.8333, 0.6667, 0.4142], ["N", 0.8333, 0.1667, 0.4142], ["Ga", 0.0, 0.5, 0.3729], ["Ga", 0.1667, 0.8333, 0.3729], ["Ga", 0.0, 0.0, 0.3729], ["Ga", 0.1667, 0.3333, 0.3729], ["Ga", 0.3333, 0.6667, 0.3729], ["Ga", 0.3333, 0.1667, 0.3729], ["Ga", 0.5, 0.5, 0.3729], ["Ga", 0.6667, 0.8333, 0.3729], ["Ga", 0.5, 0.0, 0.3729], ["Ga", 0.6667, 0.3333, 0.3729], ["Ga", 0.8333, 0.6667, 0.3729], ["Ga", 0.8333, 0.1667, 0.3729], ["N", 0.1667, 0.6667, 0.3594], ["N", 0.3333, 1.0, 0.3594], ["N", 0.1667, 0.1667, 0.3594], ["N", 0.3333, 0.5, 0.3594], ["N", 0.5, 0.8333, 0.3594], ["N", 0.5, 0.3333, 0.3594], ["N", 0.6667, 0.6667, 0.3594], ["N", 0.8333, 1.0, 0.3594], ["N", 0.6667, 0.1667, 0.3594], ["N", 0.8333, 0.5, 0.3594], ["N", 0.0, 0.8333, 0.3594], ["N", 1.0, 0.3333, 0.3594], ["H", 0.3333, 1.0, 0.3379], ["H", 0.1667, 0.1667, 0.3379], ["H", 0.3333, 0.5, 0.3379], ["H", 0.5, 0.8333, 0.3379], ["H", 0.6667, 0.6667, 0.3379], ["H", 0.6667, 0.1667, 0.3379], ["H", 0.8333, 0.5, 0.3379], ["H", 0.0, 0.8333, 0.3379], ["H", 1.0, 0.3333, 0.3379], ["Ga", 0.0051, 0.509, 0.9977], ["Ga", 0.1717, 0.8443, 0.9994], ["Ga", 0.0058, 0.0126, 0.9995], ["Ga", 0.173, 0.3465, 0.0002], ["Ga", 0.3405, 0.6807, 0.0003], ["Ga", 0.336, 0.1737, 0.0021], ["Ga", 0.503, 0.5035, 0.0004], ["Ga", 0.6702, 0.8406, 0.0003], ["Ga", 0.509, 0.0099, 0.0004], ["Ga", 0.6703, 0.3389, 0.9983], ["Ga", 0.84, 0.6775, 0.0014], ["Ga", 0.8405, 0.1768, 0.9992], ["N", 0.1697, 0.676, 0.013], ["N", 0.3393, 0.0071, 0.0136], ["N", 0.1709, 0.1781, 0.0142], ["N", 0.3411, 0.512, 0.0131], ["N", 0.5063, 0.8425, 0.0143], ["N", 0.5052, 0.3396, 0.0139], ["N", 0.6686, 0.6715, 0.0136], ["N", 0.8374, 0.0073, 0.0131], ["N", 0.6744, 0.1765, 0.0132], ["N", 0.837, 0.5063, 0.0122], ["N", 0.0072, 0.8458, 0.0135], ["N", 0.0042, 0.3437, 0.0134], ["Ga", 0.1665, 0.6675, 0.0543], ["Ga", 0.334, 0.0003, 0.0548], ["Ga", 0.1668, 0.1681, 0.055], ["Ga", 0.3344, 0.5015, 0.0546], ["Ga", 0.5008, 0.8344, 0.055], ["Ga", 0.5015, 0.3344, 0.0549], ["Ga", 0.6666, 0.6672, 0.0548], ["Ga", 0.834, 0.0011, 0.0544], ["Ga", 0.6681, 0.1682, 0.0544], ["Ga", 0.8339, 0.5, 0.054], ["Ga", 0.0017, 0.8356, 0.0547], ["Ga", 0.0004, 0.3349, 0.0544], ["N", 0.0, 0.5, 0.0683], ["N", 0.1667, 0.8333, 0.0683], ["N", 0.0, 0.0, 0.0683], ["N", 0.1667, 0.3333, 0.0683], ["N", 0.3333, 0.6667, 0.0683], ["N", 0.3333, 0.1667, 0.0683], ["N", 0.5, 0.5, 0.0683], ["N", 0.6667, 0.8333, 0.0683], ["N", 0.5, 0.0, 0.0683], ["N", 0.6667, 0.3333, 0.0683], ["N", 0.8333, 0.6667, 0.0683], ["N", 0.8333, 0.1667, 0.0683], ["Ga", 0.0, 0.5, 0.1096], ["Ga", 0.1667, 0.8333, 0.1096], ["Ga", 0.0, 0.0, 0.1096], ["Ga", 0.1667, 0.3333, 0.1096], ["Ga", 0.3333, 0.6667, 0.1096], ["Ga", 0.3333, 0.1667, 0.1096], ["Ga", 0.5, 0.5, 0.1096], ["Ga", 0.6667, 0.8333, 0.1096], ["Ga", 0.5, 0.0, 0.1096], ["Ga", 0.6667, 0.3333, 0.1096], ["Ga", 0.8333, 0.6667, 0.1096], ["Ga", 0.8333, 0.1667, 0.1096], ["N", 0.1667, 0.6667, 0.1231], ["N", 0.3333, 1.0, 0.1231], ["N", 0.1667, 0.1667, 0.1231], ["N", 0.3333, 0.5, 0.1231], ["N", 0.5, 0.8333, 0.1231], ["N", 0.5, 0.3333, 0.1231], ["N", 0.6667, 0.6667, 0.1231], ["N", 0.8333, 1.0, 0.1231], ["N", 0.6667, 0.1667, 0.1231], ["N", 0.8333, 0.5, 0.1231], ["N", 0.0, 0.8333, 0.1231], ["N", 1.0, 0.3333, 0.1231], ["Ga", 0.1667, 0.6667, 0.1644], ["Ga", 0.3333, 1.0, 0.1644], ["Ga", 0.1667, 0.1667, 0.1644], ["Ga", 0.3333, 0.5, 0.1644], ["Ga", 0.5, 0.8333, 0.1644], ["Ga", 0.5, 0.3333, 0.1644], ["Ga", 0.6667, 0.6667, 0.1644], ["Ga", 0.8333, 1.0, 0.1644], ["Ga", 0.6667, 0.1667, 0.1644], ["Ga", 0.8333, 0.5, 0.1644], ["Ga", 0.0, 0.8333, 0.1644], ["Ga", 1.0, 0.3333, 0.1644], ["N", 0.0, 0.5, 0.178], ["N", 0.1667, 0.8333, 0.178], ["N", 0.0, 0.0, 0.178], ["N", 0.1667, 0.3333, 0.178], ["N", 0.3333, 0.6667, 0.178], ["N", 0.3333, 0.1667, 0.178], ["N", 0.5, 0.5, 0.178], ["N", 0.6667, 0.8333, 0.178], ["N", 0.5, 0.0, 0.178], ["N", 0.6667, 0.3333, 0.178], ["N", 0.8333, 0.6667, 0.178], ["N", 0.8333, 0.1667, 0.178], ["Ga", 0.0, 0.5, 0.2193], ["Ga", 0.1667, 0.8333, 0.2193], ["Ga", 0.0, 0.0, 0.2193], ["Ga", 0.1667, 0.3333, 0.2193], ["Ga", 0.3333, 0.6667, 0.2193], ["Ga", 0.3333, 0.1667, 0.2193], ["Ga", 0.5, 0.5, 0.2193], ["Ga", 0.6667, 0.8333, 0.2193], ["Ga", 0.5, 0.0, 0.2193], ["Ga", 0.6667, 0.3333, 0.2193], ["Ga", 0.8333, 0.6667, 0.2193], ["Ga", 0.8333, 0.1667, 0.2193], ["N", 0.1667, 0.6667, 0.2328], ["N", 0.3333, 1.0, 0.2328], ["N", 0.1667, 0.1667, 0.2328], ["N", 0.3333, 0.5, 0.2328], ["N", 0.5, 0.8333, 0.2328], ["N", 0.5, 0.3333, 0.2328], ["N", 0.6667, 0.6667, 0.2328], ["N", 0.8333, 1.0, 0.2328], ["N", 0.6667, 0.1667, 0.2328], ["N", 0.8333, 0.5, 0.2328], ["N", 0.0, 0.8333, 0.2328], ["N", 1.0, 0.3333, 0.2328], ["H", 0.3333, 1.0, 0.2543], ["H", 0.1667, 0.1667, 0.2543], ["H", 0.3333, 0.5, 0.2543], ["H", 0.5, 0.8333, 0.2543], ["H", 0.6667, 0.6667, 0.2543], ["H", 0.6667, 0.1667, 0.2543], ["H", 0.8333, 0.5, 0.2543], ["H", 0.0, 0.8333, 0.2543], ["H", 1.0, 0.3333, 0.2543], ["O", 0.6832, 0.4322, 0.8517], ["O", 0.5661, 0.1042, 0.8472], ["O", 0.92, 0.9359, 0.7866], ["Zr", 0.9694, 0.1318, 0.7733], ["Ca", 0.9791, 0.6806, 0.9307], ["Zr", 0.5287, 0.7769, 0.8788], ["O", 0.6252, 0.4122, 0.681], ["O", 0.9215, 0.5891, 0.6738], ["Zr", 0.0919, 0.7903, 0.744], ["O", 0.2831, 0.319, 0.6807], ["O", 0.8415, 0.7426, 0.8591], ["O", 0.3479, 0.1622, 0.8471], ["Zr", 0.8735, 0.925, 0.7071], ["Ca", 0.3548, 0.9728, 0.8703], ["O", 0.5225, 0.0268, 0.7301], ["O", 0.6818, 0.7629, 0.9034], ["O", 0.6598, 0.3831, 0.6286], ["Zr", 0.5513, 0.2181, 0.6548], ["O", 0.2726, 0.9804, 0.7377], ["O", 0.8471, 0.7103, 0.9633], ["O", 0.935, 0.0895, 0.7329], ["O", 0.1943, 0.7187, 0.9153], ["O", 0.4007, 0.4068, 0.8119], ["O", 0.7933, 0.6261, 0.7877], ["Zr", 0.2989, 0.4065, 0.8935], ["O", 0.1841, 0.5169, 0.6819], ["O", 0.1084, 0.3885, 0.9096], ["Ca", 0.6917, 0.0079, 0.9338], ["Ca", 0.9336, 0.2802, 0.6626], ["Zr", 0.1213, 0.6289, 0.6555], ["O", 0.4928, 0.5116, 0.6302], ["O", 0.051, 0.9905, 0.6308], ["O", 0.4183, 0.3004, 0.7547], ["Zr", 0.3568, 0.8873, 0.9367], ["O", 0.1749, 0.3837, 0.9622], ["O", 0.859, 0.1829, 0.9603], ["Zr", 0.3562, 0.9337, 0.7016], ["Zr", 0.2117, 0.1465, 0.6579], ["Zr", 0.1285, 0.4976, 0.7259], ["O", 0.8002, 0.0287, 0.6841], ["O", 0.6668, 0.83, 0.9613], ["O", 0.4832, 0.4013, 0.9002], ["Zr", 0.1927, 0.5583, 0.9363], ["Zr", 0.4723, 0.7158, 0.7142], ["Ca", 0.7572, 0.1484, 0.726], ["O", 0.6696, 0.3041, 0.7394], ["O", 0.1231, 0.7642, 0.783], ["O", 0.2939, 0.6328, 0.6321], ["O", 0.1809, 0.8783, 0.9597], ["O", 0.0579, 0.9899, 0.6842], ["O", 0.1762, 0.3082, 0.6328], ["O", 0.4887, 0.9045, 0.9032], ["O", 0.3738, 0.6037, 0.9065], ["Zr", 0.3258, 0.4896, 0.6553], ["Zr", 0.6691, 0.577, 0.6548], ["O", 0.5183, 0.0064, 0.9617], ["O", 0.687, 0.1894, 0.676], ["Zr", 0.6788, 0.6734, 0.942], ["O", 0.54, 0.5692, 0.7718], ["O", 0.2046, 0.8302, 0.8364], ["O", 0.3438, 0.519, 0.7308], ["O", 0.1236, 0.779, 0.6295], ["Zr", 0.4911, 0.3116, 0.9385], ["Zr", 0.3135, 0.4113, 0.7724], ["O", 0.431, 0.9689, 0.789], ["Zr", 0.4664, 0.1171, 0.7591], ["Zr", 0.8897, 0.9335, 0.8785], ["Zr", 0.8079, 0.4633, 0.7092], ["Zr", 0.9921, 0.813, 0.6584], ["O", 0.9999, 0.5865, 0.7328], ["O", 0.3158, 0.5978, 0.7934], ["O", 0.166, 0.2182, 0.7921], ["O", 0.2145, 0.3595, 0.856], ["O", 0.3522, 0.0564, 0.9164], ["O", 0.71, 0.5498, 0.7315], ["Zr", 0.0245, 0.2172, 0.9363], ["Zr", 0.4843, 0.6277, 0.8164], ["O", 0.8939, 0.0731, 0.9079], ["O", 0.3351, 0.1868, 0.9632], ["O", 0.6684, 0.8127, 0.7307], ["O", 0.4363, 0.7761, 0.838], ["O", 0.8318, 0.6873, 0.6283], ["Zr", 0.6392, 0.4476, 0.7686], ["O", 0.8019, 0.1329, 0.7819], ["O", 0.521, 0.0386, 0.6318], ["O", 0.1101, 0.3636, 0.7566], ["O", 0.6466, 0.3269, 0.9594], ["O", 0.479, 0.8566, 0.6837], ["O", 0.5016, 0.6002, 0.6823], ["O", 0.6465, 0.8267, 0.6316], ["O", 0.5823, 0.2653, 0.7923], ["Zr", 0.7522, 0.7657, 0.7691], ["O", 0.8117, 0.1304, 0.6294], ["O", 0.5195, 0.5988, 0.8584], ["O", 0.3727, 0.1095, 0.6808], ["O", 0.0369, 0.0595, 0.9611], ["O", 0.2055, 0.2164, 0.9157], ["Ca", 0.6581, 0.0001, 0.8193], ["O", 0.7522, 0.5702, 0.915], ["Zr", 0.6543, 0.981, 0.6539], ["Zr", 0.6797, 0.5725, 0.8767], ["Ca", 0.4608, 0.4023, 0.7114], ["O", 0.3401, 0.7132, 0.9616], ["O", 0.0201, 0.8972, 0.9073], ["Zr", 0.2087, 0.2119, 0.8334], ["O", 0.9321, 0.3612, 0.708], ["O", 0.0258, 0.5366, 0.959], ["O", 0.9339, 0.8238, 0.7374], ["O", 0.8028, 0.7549, 0.6784], ["O", 0.0353, 0.0346, 0.847], ["O", 0.7112, 0.9221, 0.8608], ["O", 0.9986, 0.4675, 0.6311], ["Ca", 0.9903, 0.8117, 0.821], ["Zr", 0.1661, 0.0304, 0.9336], ["O", 0.3598, 0.1813, 0.6296], ["Zr", 0.2938, 0.7865, 0.8068], ["Zr", 0.5475, 0.2561, 0.8342], ["O", 0.2892, 0.7277, 0.7258], ["O", 0.1617, 0.8066, 0.6839], ["O", 0.5166, 0.4944, 0.9596], ["O", 0.644, 0.8, 0.7999]]}, "structure_after_r2scan": {"lattice_angstrom": [[9.567, 5.524, 0.0], [-9.567, 5.524, 0.0], [0.0, 0.0, 47.381]], "sites_fractional": [["Ga", 0.9952, 0.4886, 0.5924], ["Ga", 0.1582, 0.8215, 0.5919], ["Ga", 0.0014, 0.9925, 0.593], ["Ga", 0.1611, 0.3223, 0.5931], ["Ga", 0.3269, 0.6597, 0.5932], ["Ga", 0.3326, 0.1631, 0.5912], ["Ga", 0.4952, 0.4941, 0.5907], ["Ga", 0.6626, 0.826, 0.593], ["Ga", 0.4969, 0.9989, 0.5927], ["Ga", 0.6655, 0.3362, 0.5914], ["Ga", 0.8313, 0.663, 0.5899], ["Ga", 0.8269, 0.1561, 0.5921], ["N", 0.1618, 0.6574, 0.5785], ["N", 0.327, 0.9916, 0.5795], ["N", 0.1647, 0.1604, 0.5786], ["N", 0.327, 0.4934, 0.5792], ["N", 0.4945, 0.8291, 0.5798], ["N", 0.4967, 0.3298, 0.5775], ["N", 0.6619, 0.6609, 0.5781], ["N", 0.8328, 0.9909, 0.5792], ["N", 0.6637, 0.1661, 0.5788], ["N", 0.8345, 0.4973, 0.5782], ["N", 0.9979, 0.8283, 0.5776], ["N", 0.996, 0.3227, 0.579], ["Ga", 0.1662, 0.6654, 0.5375], ["Ga", 0.3325, 0.9986, 0.5377], ["Ga", 0.1661, 0.166, 0.5375], ["Ga", 0.332, 0.4992, 0.5377], ["Ga", 0.499, 0.8327, 0.5381], ["Ga", 0.4997, 0.3331, 0.5368], ["Ga", 0.666, 0.6665, 0.5371], ["Ga", 0.8337, 0.9985, 0.5379], ["Ga", 0.6664, 0.1668, 0.5376], ["Ga", 0.8339, 0.4996, 0.5371], ["Ga", 0.0002, 0.8335, 0.537], ["Ga", 0.9997, 0.3319, 0.5377], ["N", 0.0, 0.5, 0.5238], ["N", 0.1667, 0.8333, 0.5238], ["N", 0.0, 0.0, 0.5238], ["N", 0.1667, 0.3333, 0.5238], ["N", 0.3333, 0.6667, 0.5238], ["N", 0.3333, 0.1667, 0.5238], ["N", 0.5, 0.5, 0.5238], ["N", 0.6667, 0.8333, 0.5238], ["N", 0.5, 0.0, 0.5238], ["N", 0.6667, 0.3333, 0.5238], ["N", 0.8333, 0.6667, 0.5238], ["N", 0.8333, 0.1667, 0.5238], ["Ga", 0.0, 0.5, 0.4825], ["Ga", 0.1667, 0.8333, 0.4825], ["Ga", 0.0, 0.0, 0.4825], ["Ga", 0.1667, 0.3333, 0.4825], ["Ga", 0.3333, 0.6667, 0.4825], ["Ga", 0.3333, 0.1667, 0.4825], ["Ga", 0.5, 0.5, 0.4825], ["Ga", 0.6667, 0.8333, 0.4825], ["Ga", 0.5, 0.0, 0.4825], ["Ga", 0.6667, 0.3333, 0.4825], ["Ga", 0.8333, 0.6667, 0.4825], ["Ga", 0.8333, 0.1667, 0.4825], ["N", 0.1667, 0.6667, 0.469], ["N", 0.3333, 1.0, 0.469], ["N", 0.1667, 0.1667, 0.469], ["N", 0.3333, 0.5, 0.469], ["N", 0.5, 0.8333, 0.469], ["N", 0.5, 0.3333, 0.469], ["N", 0.6667, 0.6667, 0.469], ["N", 0.8333, 1.0, 0.469], ["N", 0.6667, 0.1667, 0.469], ["N", 0.8333, 0.5, 0.469], ["N", 0.0, 0.8333, 0.469], ["N", 1.0, 0.3333, 0.469], ["Ga", 0.1667, 0.6667, 0.4277], ["Ga", 0.3333, 1.0, 0.4277], ["Ga", 0.1667, 0.1667, 0.4277], ["Ga", 0.3333, 0.5, 0.4277], ["Ga", 0.5, 0.8333, 0.4277], ["Ga", 0.5, 0.3333, 0.4277], ["Ga", 0.6667, 0.6667, 0.4277], ["Ga", 0.8333, 1.0, 0.4277], ["Ga", 0.6667, 0.1667, 0.4277], ["Ga", 0.8333, 0.5, 0.4277], ["Ga", 0.0, 0.8333, 0.4277], ["Ga", 1.0, 0.3333, 0.4277], ["N", 0.0, 0.5, 0.4142], ["N", 0.1667, 0.8333, 0.4142], ["N", 0.0, 0.0, 0.4142], ["N", 0.1667, 0.3333, 0.4142], ["N", 0.3333, 0.6667, 0.4142], ["N", 0.3333, 0.1667, 0.4142], ["N", 0.5, 0.5, 0.4142], ["N", 0.6667, 0.8333, 0.4142], ["N", 0.5, 0.0, 0.4142], ["N", 0.6667, 0.3333, 0.4142], ["N", 0.8333, 0.6667, 0.4142], ["N", 0.8333, 0.1667, 0.4142], ["Ga", 0.0, 0.5, 0.3729], ["Ga", 0.1667, 0.8333, 0.3729], ["Ga", 0.0, 0.0, 0.3729], ["Ga", 0.1667, 0.3333, 0.3729], ["Ga", 0.3333, 0.6667, 0.3729], ["Ga", 0.3333, 0.1667, 0.3729], ["Ga", 0.5, 0.5, 0.3729], ["Ga", 0.6667, 0.8333, 0.3729], ["Ga", 0.5, 0.0, 0.3729], ["Ga", 0.6667, 0.3333, 0.3729], ["Ga", 0.8333, 0.6667, 0.3729], ["Ga", 0.8333, 0.1667, 0.3729], ["N", 0.1667, 0.6667, 0.3594], ["N", 0.3333, 1.0, 0.3594], ["N", 0.1667, 0.1667, 0.3594], ["N", 0.3333, 0.5, 0.3594], ["N", 0.5, 0.8333, 0.3594], ["N", 0.5, 0.3333, 0.3594], ["N", 0.6667, 0.6667, 0.3594], ["N", 0.8333, 1.0, 0.3594], ["N", 0.6667, 0.1667, 0.3594], ["N", 0.8333, 0.5, 0.3594], ["N", 0.0, 0.8333, 0.3594], ["N", 1.0, 0.3333, 0.3594], ["H", 0.3333, 1.0, 0.3379], ["H", 0.1667, 0.1667, 0.3379], ["H", 0.3333, 0.5, 0.3379], ["H", 0.5, 0.8333, 0.3379], ["H", 0.6667, 0.6667, 0.3379], ["H", 0.6667, 0.1667, 0.3379], ["H", 0.8333, 0.5, 0.3379], ["H", 0.0, 0.8333, 0.3379], ["H", 1.0, 0.3333, 0.3379], ["Ga", 0.0038, 0.5059, 0.9983], ["Ga", 0.1699, 0.8412, 0.9997], ["Ga", 0.0051, 0.0097, 0.9997], ["Ga", 0.1707, 0.3422, 0.0], ["Ga", 0.3382, 0.6767, 0.0004], ["Ga", 0.3361, 0.1719, 0.0003], ["Ga", 0.5024, 0.5029, 0.0015], ["Ga", 0.6695, 0.84, 0.0008], ["Ga", 0.5053, 0.0062, 1.0], ["Ga", 0.671, 0.3364, 0.9992], ["Ga", 0.8395, 0.6752, 0.0017], ["Ga", 0.8385, 0.1734, 0.9993], ["N", 0.1688, 0.6736, 0.0132], ["N", 0.3377, 0.006, 0.0134], ["N", 0.1719, 0.1758, 0.0137], ["N", 0.3385, 0.5086, 0.0133], ["N", 0.5041, 0.8398, 0.0142], ["N", 0.5041, 0.3374, 0.0137], ["N", 0.6688, 0.6711, 0.0139], ["N", 0.8374, 0.0057, 0.0134], ["N", 0.6719, 0.1718, 0.0133], ["N", 0.8369, 0.5049, 0.0127], ["N", 0.006, 0.8434, 0.0137], ["N", 0.0028, 0.3402, 0.0134], ["Ga", 0.1664, 0.6673, 0.0543], ["Ga", 0.3339, 0.0006, 0.0545], ["Ga", 0.1674, 0.168, 0.0547], ["Ga", 0.3337, 0.501, 0.0547], ["Ga", 0.5004, 0.8341, 0.0549], ["Ga", 0.5006, 0.3334, 0.0548], ["Ga", 0.6668, 0.6673, 0.055], ["Ga", 0.8341, 0.001, 0.0545], ["Ga", 0.6675, 0.1672, 0.0544], ["Ga", 0.834, 0.5, 0.0542], ["Ga", 0.0015, 0.8353, 0.0548], ["Ga", 0.0001, 0.3343, 0.0544], ["N", 0.0, 0.5, 0.0683], ["N", 0.1667, 0.8333, 0.0683], ["N", 0.0, 0.0, 0.0683], ["N", 0.1667, 0.3333, 0.0683], ["N", 0.3333, 0.6667, 0.0683], ["N", 0.3333, 0.1667, 0.0683], ["N", 0.5, 0.5, 0.0683], ["N", 0.6667, 0.8333, 0.0683], ["N", 0.5, 0.0, 0.0683], ["N", 0.6667, 0.3333, 0.0683], ["N", 0.8333, 0.6667, 0.0683], ["N", 0.8333, 0.1667, 0.0683], ["Ga", 0.0, 0.5, 0.1096], ["Ga", 0.1667, 0.8333, 0.1096], ["Ga", 0.0, 0.0, 0.1096], ["Ga", 0.1667, 0.3333, 0.1096], ["Ga", 0.3333, 0.6667, 0.1096], ["Ga", 0.3333, 0.1667, 0.1096], ["Ga", 0.5, 0.5, 0.1096], ["Ga", 0.6667, 0.8333, 0.1096], ["Ga", 0.5, 0.0, 0.1096], ["Ga", 0.6667, 0.3333, 0.1096], ["Ga", 0.8333, 0.6667, 0.1096], ["Ga", 0.8333, 0.1667, 0.1096], ["N", 0.1667, 0.6667, 0.1231], ["N", 0.3333, 1.0, 0.1231], ["N", 0.1667, 0.1667, 0.1231], ["N", 0.3333, 0.5, 0.1231], ["N", 0.5, 0.8333, 0.1231], ["N", 0.5, 0.3333, 0.1231], ["N", 0.6667, 0.6667, 0.1231], ["N", 0.8333, 1.0, 0.1231], ["N", 0.6667, 0.1667, 0.1231], ["N", 0.8333, 0.5, 0.1231], ["N", 0.0, 0.8333, 0.1231], ["N", 1.0, 0.3333, 0.1231], ["Ga", 0.1667, 0.6667, 0.1644], ["Ga", 0.3333, 1.0, 0.1644], ["Ga", 0.1667, 0.1667, 0.1644], ["Ga", 0.3333, 0.5, 0.1644], ["Ga", 0.5, 0.8333, 0.1644], ["Ga", 0.5, 0.3333, 0.1644], ["Ga", 0.6667, 0.6667, 0.1644], ["Ga", 0.8333, 1.0, 0.1644], ["Ga", 0.6667, 0.1667, 0.1644], ["Ga", 0.8333, 0.5, 0.1644], ["Ga", 0.0, 0.8333, 0.1644], ["Ga", 1.0, 0.3333, 0.1644], ["N", 0.0, 0.5, 0.178], ["N", 0.1667, 0.8333, 0.178], ["N", 0.0, 0.0, 0.178], ["N", 0.1667, 0.3333, 0.178], ["N", 0.3333, 0.6667, 0.178], ["N", 0.3333, 0.1667, 0.178], ["N", 0.5, 0.5, 0.178], ["N", 0.6667, 0.8333, 0.178], ["N", 0.5, 0.0, 0.178], ["N", 0.6667, 0.3333, 0.178], ["N", 0.8333, 0.6667, 0.178], ["N", 0.8333, 0.1667, 0.178], ["Ga", 0.0, 0.5, 0.2193], ["Ga", 0.1667, 0.8333, 0.2193], ["Ga", 0.0, 0.0, 0.2193], ["Ga", 0.1667, 0.3333, 0.2193], ["Ga", 0.3333, 0.6667, 0.2193], ["Ga", 0.3333, 0.1667, 0.2193], ["Ga", 0.5, 0.5, 0.2193], ["Ga", 0.6667, 0.8333, 0.2193], ["Ga", 0.5, 0.0, 0.2193], ["Ga", 0.6667, 0.3333, 0.2193], ["Ga", 0.8333, 0.6667, 0.2193], ["Ga", 0.8333, 0.1667, 0.2193], ["N", 0.1667, 0.6667, 0.2328], ["N", 0.3333, 1.0, 0.2328], ["N", 0.1667, 0.1667, 0.2328], ["N", 0.3333, 0.5, 0.2328], ["N", 0.5, 0.8333, 0.2328], ["N", 0.5, 0.3333, 0.2328], ["N", 0.6667, 0.6667, 0.2328], ["N", 0.8333, 1.0, 0.2328], ["N", 0.6667, 0.1667, 0.2328], ["N", 0.8333, 0.5, 0.2328], ["N", 0.0, 0.8333, 0.2328], ["N", 1.0, 0.3333, 0.2328], ["H", 0.3333, 1.0, 0.2543], ["H", 0.1667, 0.1667, 0.2543], ["H", 0.3333, 0.5, 0.2543], ["H", 0.5, 0.8333, 0.2543], ["H", 0.6667, 0.6667, 0.2543], ["H", 0.6667, 0.1667, 0.2543], ["H", 0.8333, 0.5, 0.2543], ["H", 0.0, 0.8333, 0.2543], ["H", 1.0, 0.3333, 0.2543], ["O", 0.6681, 0.4057, 0.8542], ["O", 0.5534, 0.0786, 0.8483], ["O", 0.9012, 0.9105, 0.7872], ["Zr", 0.9525, 0.108, 0.7745], ["Ca", 0.9649, 0.6587, 0.9302], ["Zr", 0.5157, 0.7551, 0.8787], ["O", 0.6149, 0.396, 0.6817], ["O", 0.9108, 0.5734, 0.674], ["Zr", 0.0793, 0.7716, 0.7436], ["O", 0.2723, 0.3052, 0.6807], ["O", 0.8311, 0.7177, 0.8612], ["O", 0.3356, 0.1379, 0.8463], ["Zr", 0.8599, 0.9065, 0.7077], ["Ca", 0.3359, 0.9435, 0.8694], ["O", 0.5102, 0.0086, 0.7307], ["O", 0.6706, 0.7418, 0.9033], ["O", 0.6544, 0.3722, 0.6294], ["Zr", 0.5413, 0.2051, 0.6552], ["O", 0.2603, 0.9617, 0.7378], ["O", 0.8455, 0.7034, 0.9634], ["O", 0.9099, 0.065, 0.7341], ["O", 0.1813, 0.6986, 0.9155], ["O", 0.3808, 0.3841, 0.812], ["O", 0.7774, 0.602, 0.7888], ["Zr", 0.2835, 0.3847, 0.8932], ["O", 0.1747, 0.5024, 0.6817], ["O", 0.0958, 0.3717, 0.9097], ["Ca", 0.6803, 0.0044, 0.9335], ["Ca", 0.9311, 0.2701, 0.6623], ["Zr", 0.1131, 0.6177, 0.6559], ["O", 0.4876, 0.5017, 0.6304], ["O", 0.0448, 0.9816, 0.6312], ["O", 0.4052, 0.2779, 0.7548], ["Zr", 0.3449, 0.8682, 0.9364], ["O", 0.1686, 0.3682, 0.9617], ["O", 0.8522, 0.1711, 0.9606], ["Zr", 0.3464, 0.9177, 0.702], ["Zr", 0.2039, 0.1322, 0.6586], ["Zr", 0.1166, 0.4779, 0.7263], ["O", 0.7891, 0.0119, 0.6842], ["O", 0.665, 0.8301, 0.9618], ["O", 0.4661, 0.3784, 0.9001], ["Zr", 0.1841, 0.5407, 0.9365], ["Zr", 0.4591, 0.6969, 0.7142], ["Ca", 0.743, 0.1298, 0.724], ["O", 0.6618, 0.2876, 0.74], ["O", 0.1089, 0.7422, 0.7824], ["O", 0.2881, 0.6241, 0.6324], ["O", 0.1767, 0.868, 0.9602], ["O", 0.0454, 0.9754, 0.6848], ["O", 0.1678, 0.3001, 0.6327], ["O", 0.479, 0.8832, 0.9034], ["O", 0.3626, 0.5833, 0.9065], ["Zr", 0.3178, 0.4774, 0.6549], ["Zr", 0.6628, 0.5608, 0.6551], ["O", 0.5057, 0.9952, 0.9614], ["O", 0.6723, 0.1708, 0.6768], ["Zr", 0.6791, 0.6761, 0.9429], ["O", 0.5249, 0.544, 0.7725], ["O", 0.184, 0.7978, 0.8364], ["O", 0.3316, 0.5007, 0.7314], ["O", 0.1176, 0.7693, 0.6299], ["Zr", 0.5085, 0.3295, 0.9398], ["Zr", 0.2981, 0.3864, 0.7723], ["O", 0.4134, 0.9465, 0.7897], ["Zr", 0.4518, 0.0953, 0.7601], ["Zr", 0.8776, 0.9124, 0.8793], ["Zr", 0.7983, 0.4467, 0.7097], ["Zr", 0.9831, 0.8011, 0.6587], ["O", 0.9877, 0.5666, 0.7331], ["O", 0.2988, 0.5754, 0.7935], ["O", 0.1503, 0.1933, 0.7921], ["O", 0.1992, 0.335, 0.8559], ["O", 0.3273, 0.0191, 0.914], ["O", 0.6999, 0.5327, 0.7322], ["Zr", 0.0135, 0.1989, 0.936], ["Zr", 0.4675, 0.6034, 0.8163], ["O", 0.8781, 0.0534, 0.9083], ["O", 0.343, 0.1854, 0.961], ["O", 0.6531, 0.7896, 0.7308], ["O", 0.4217, 0.7529, 0.8383], ["O", 0.8249, 0.6767, 0.6285], ["Zr", 0.6266, 0.4246, 0.7689], ["O", 0.7949, 0.1171, 0.7865], ["O", 0.5122, 0.0278, 0.6318], ["O", 0.096, 0.3406, 0.7563], ["O", 0.6559, 0.3262, 0.9605], ["O", 0.4697, 0.8425, 0.6839], ["O", 0.4906, 0.5827, 0.6827], ["O", 0.6396, 0.8183, 0.6313], ["O", 0.5678, 0.2443, 0.793], ["Zr", 0.736, 0.7405, 0.7692], ["O", 0.8032, 0.122, 0.6298], ["O", 0.5082, 0.5771, 0.8582], ["O", 0.3605, 0.0934, 0.681], ["O", 0.0344, 0.0495, 0.9614], ["O", 0.1856, 0.1936, 0.9142], ["Ca", 0.6441, 0.9741, 0.8202], ["O", 0.7232, 0.538, 0.9179], ["Zr", 0.6445, 0.9689, 0.6541], ["Zr", 0.6638, 0.5494, 0.8779], ["Ca", 0.4493, 0.3852, 0.7118], ["O", 0.3337, 0.6967, 0.9616], ["O", 0.0014, 0.876, 0.9095], ["Zr", 0.1952, 0.1879, 0.8334], ["O", 0.9217, 0.344, 0.7078], ["O", 0.0201, 0.5247, 0.9596], ["O", 0.9207, 0.8052, 0.7378], ["O", 0.7933, 0.7375, 0.6788], ["O", 0.0229, 0.0116, 0.8478], ["O", 0.6996, 0.8984, 0.8609], ["O", 0.991, 0.4586, 0.6311], ["Ca", 0.9699, 0.7815, 0.8212], ["Zr", 0.1606, 0.0164, 0.933], ["O", 0.3541, 0.1744, 0.63], ["Zr", 0.2759, 0.7594, 0.8065], ["Zr", 0.5374, 0.2313, 0.8352], ["O", 0.2777, 0.7109, 0.7256], ["O", 0.1494, 0.7921, 0.6844], ["O", 0.5185, 0.4986, 0.9611], ["O", 0.6267, 0.7754, 0.7996]]}, "definitions": "The barrier for holes is the channel's valence edge less the insulator's, and that for electrons is the insulator's conduction edge less the channel's. By our own rule, the glass's valence edge passes over one filled level for every 20 anions, which in oxides usually puts it 0.2 to 0.7 eV under the highest, and with nitrogen can put it further. Its conduction edge passes over up to as many empty levels that are spread over fewer than ten atoms.", "run_times": ["r²SCAN and HSE06 on the channel's crystal (4 atoms): 11 s on 16 vCPUs (Intel Xeon).", "melt, quench and vibrations of the glass with PET-MAD, 6 runs (98 atoms): 1,842 to 2,009 s each on 4 vCPUs (AMD EPYC).", "r²SCAN relaxation of the glass in the DFT code, 6 runs (98 atoms): 168 to 707 s each on 16 vCPUs (AMD EPYC, Intel Xeon).", "levels of the glass in the DFT code, once with HSE06 and twice with dielectric-dependent PBE0, 6 runs (98 atoms): 200 to 255 s each on 16 vCPUs (AMD EPYC).", "melt and quench of the insulator on the channel with PET-MAD, 10 runs (289 atoms): 650 to 1,430 s each on 16 vCPUs (AMD EPYC, Intel Xeon).", "r²SCAN relaxation of the stack in the DFT code, 10 runs (379 atoms): 449 to 1,597 s each on 16 vCPUs (AMD EPYC, Intel Xeon)."]}